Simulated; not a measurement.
{"formula": "LiMnInBr4", "space_group": "P2_1/m", "property": "band gap", "method": {"name": "HSE06, without phonons or spin–orbit coupling", "program": "dft"}, "notes": ["HSE06's band edges were sought on its k-mesh, at points where the ground state's bands lie at or near their edges, and where its own levels pointed to a narrower gap. So a place that symmetry doesn't fix is usually taken from those bands, and is only rough.", "Excitations within a partly filled d shell can absorb light far below this gap.", "HSE06 with spin–orbit coupling isn't set up here for magnets.", "Spin–orbit coupling, which is left out, may change this gap.", "Coordinates of k are in the reciprocal axes of the conventional cell.", "The remaining notes are on the crystal's structure and ground state.", "r²SCAN+U+rVV10 can choose the wrong magnetic order, or give one to a crystal that really has none."], "values": {"band_gap_eV": 4.06, "gap_type": "indirect", "valence_top_at": "near k = (0, 0.33, 0.5)", "conduction_bottom_at": "near k = (0.5, 0.33, 0)", "least_direct_gap_eV": 4.16, "least_direct_gap_at": "zone-boundary point k = (0, 0, 0.5)", "band_gap_with_spin_orbit_eV": null, "sizes_of_the_largest_moments_within_atomic_spheres_μB": {"Mn": 4.43}}, "structure": {"cell": {"a": 6.534, "b": 7.41, "c": 8.623, "beta": 102.35}, "sites": [["Li", "2e", 0.1899, 0.25, 0.3324], ["Mn", "2e", 0.6998, 0.25, 0.3471], ["In", "2e", 0.3029, 0.25, 0.9267], ["Br", "2e", 0.0188, 0.25, 0.5675], ["Br", "2e", 0.8699, 0.25, 0.1062], ["Br", "4f", 0.4334, -0.0012, 0.2781]], "relaxed_in": "r²SCAN+U+rVV10 (U = 1.7 eV on Mn)", "starting_structure": "a calculated one from the Alexandria database"}, "ground_state": {"method": "r²SCAN+U+rVV10", "program": "dft", "energy_above_hull_meV_per_atom": 83, "band_gap_eV": 3.53, "magnetic_order": "antiferromagnetic"}, "notes_on_the_results": {"on_the_method": {"known_error": "We have no test on such salts of divalent manganese, and in our tests on ten ionic halides without moments, to which it gave 4 to 6 eV, HSE06 was 1.1 to 2.6 eV narrower than the measured band gap."}}, "run_times": {"this_property": ["HSE06 single point with band energies (14 atoms, 18 k-points, bands at 9 k-points, spin-polarised): 33 s on 16 vCPUs (AMD EPYC)."]}}